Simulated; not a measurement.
{"material": "amorphous Ta₆₅La₁₇Hf₁₀Bi₈ oxide", "family": "optical oxide films and glasses", "design": {"base": "Ta", "second": "Hf", "second_percent": 10, "third": "La", "third_percent": 17, "fourth": "Bi", "fourth_percent": 8}, "nominal_atomic_percent": {"Bi": 2.5, "Hf": 3.12, "La": 5.31, "O": 68.75, "Ta": 20.31}, "method": "One cell of this glass, which learned potentials quenched from the melt and DFT then relaxed. One cell's values scatter about the glass's. Springs kept the hot anions from pairing. So fast a quench leaves more disorder than a real glass has, and the composition may really crystallise or unmix. VASP then calculated the cells in r²SCAN+rVV10 at one k-point, without spin. A cell counts as relaxed if no force is over 0.15 eV/Å. A learned potential proposes how the ions follow a strain or a field, and directions in which it slides are pinned. That can leave one cell's modulus a fifth too high. The moduli are Voigt's averages, an upper bound. Neighbours are counted within 1.32 times the cation's usual distance to its three nearest anions, and their means are over the cations. The mean bond length averages each kind of bond's median. The formation energy is from the elements' crystals and molecules, whose runs had their own cutoff and k-meshes, with no correction. The electrons' responses are plain r²SCAN's. The spectrum is of independent electrons on a finer mesh, with the empty bands raised by HSE06's shift. Tauc's line is fitted where α is 30,000 to 200,000 per cm, and no gap is given where it ends well below the cells' lowest transitions. The index is at 633 nm, from ε∞ in a finite field, with that spectrum's dispersion.", "check_against_measurements": {"summary": "Against measurements on dense films and bulk glasses of oxides and oxynitrides, this method's mean error, and its root-mean-square error in a change, were: density 1% low and 5% (45 cases); Young's modulus 18% low and 21% (29 cases); index 1% high and 3% (34 cases); dielectric constant κ 3% low and 37% (76 cases); Tauc gap 13% low and 23% (31 cases, and 1 with no value). Over amorphous materials of all sorts, they were 1% high and 2% for 50 bond lengths, and 1% high and 13% for 53 coordination numbers. No formation energy or thermal conductivity was compared.", "properties": {"density": {"bar": "met", "least_change_taken_as_resolved": "12%"}, "Young's modulus": {"bar": "missed, with an error in a change of 21% (23% among films), against a bar of 11% and 64% for predicting no change", "least_change_taken_as_resolved": "26%"}, "refractive index": {"bar": "missed, with an error in a change of 4.1% among films, against a bar of 3.5% and 19% for predicting no change", "least_change_taken_as_resolved": "7%"}, "dielectric constant κ": {"bar": "missed, with an error in a change of 37% (45% among films), against a bar of 15% and 90% for predicting no change", "least_change_taken_as_resolved": "57%"}, "Tauc gap": {"bar": "missed, with an error in a change of 23%, against a bar of 9% and 39% for predicting no change", "least_change_taken_as_resolved": "26%"}, "mean bond length": {"bar": "missed, with an error in a change of 2.7% among films, against a bar of 2% and 22% for predicting no change", "least_change_taken_as_resolved": "4%"}, "mean coordination number": {"bar": "missed, with an error in a change of 13% (15% among films), against a bar of 10% and 69% for predicting no change", "least_change_taken_as_resolved": "17%"}}}, "atoms_in_the_cell": {"Bi": 3, "Hf": 3, "La": 5, "O": 68, "Ta": 20}, "density_g_per_cm3": 7.709, "youngs_modulus_gpa": 65.993, "mean_coordination": 5.968, "mean_bond_length_angstrom": 2.124, "formation_energy_ev_per_atom": -3.088, "bulk_modulus_gpa": 62.491, "shear_modulus_gpa": 24.922, "failures": [], "structure_from_the_learned_potential": {"cubic_cell_side_angstrom": 11.322, "positions_angstrom": {"Bi": [[4.929, 10.918, 4.986], [3.849, 5.818, 6.901], [4.946, 4.493, 0.686]], "Hf": [[0.654, 8.278, 9.431], [8.458, 9.141, 4.897], [2.819, 5.662, 3.346]], "La": [[3.732, 8.631, 0.661], [0.468, 0.227, 6.008], [8.537, 4.1, 6.537], [1.789, 1.235, 1.679], [7.63, 2.72, 10.491]], "O": [[8.322, 4.16, 1.157], [0.036, 0.04, 2.674], [0.209, 4.367, 0.123], [7.444, 7.449, 3.508], [10.296, 8.75, 1.211], [9.449, 10.811, 5.59], [8.04, 1.628, 1.721], [3.901, 10.991, 0.995], [3.348, 1.447, 3.5], [2.837, 1.335, 10.667], [3.531, 3.902, 2.423], [10.545, 7.571, 8.075], [9.926, 8.057, 3.805], [9.242, 1.812, 6.751], [8.178, 9.404, 7.075], [7.343, 9.232, 0.97], [11.12, 0.054, 8.396], [4.23, 9.121, 3.659], [1.705, 9.996, 9.847], [10.047, 5.691, 2.34], [2.6, 10.573, 5.182], [5.228, 2.44, 0.127], [6.603, 0.691, 6.581], [4.764, 2.139, 5.7], [8.328, 0.211, 8.951], [1.087, 5.194, 9.204], [2.529, 7.257, 4.676], [2.118, 8.385, 7.906], [9.32, 2.829, 3.93], [11.091, 6.821, 10.89], [2.239, 7.444, 10.478], [7.081, 2.947, 8.075], [4.555, 9.72, 6.905], [4.364, 10.038, 9.888], [0.412, 2.864, 2.426], [10.413, 4.185, 7.664], [8.884, 10.253, 3.05], [2.487, 0.118, 7.819], [8.672, 7.218, 5.827], [4.959, 1.213, 8.953], [3.248, 4.683, 10.829], [0.326, 0.553, 11.009], [1.0, 2.407, 8.888], [6.521, 0.229, 0.053], [5.416, 7.265, 11.109], [2.102, 6.229, 1.532], [7.831, 8.16, 9.527], [5.361, 6.688, 5.559], [7.723, 4.907, 3.881], [6.2, 11.207, 2.959], [1.17, 4.919, 4.055], [0.401, 9.466, 4.637], [10.231, 9.405, 9.938], [4.63, 6.711, 2.74], [1.588, 9.141, 2.38], [9.051, 10.883, 0.228], [7.822, 6.064, 8.099], [6.081, 2.914, 3.213], [3.801, 4.55, 4.874], [5.103, 6.798, 8.403], [6.484, 9.324, 4.877], [9.863, 2.127, 9.971], [0.618, 2.326, 5.232], [6.411, 4.83, 10.238], [9.351, 4.609, 10.103], [8.503, 6.864, 0.277], [4.575, 3.947, 7.666], [10.108, 5.098, 4.983]], "Ta": [[9.129, 6.272, 3.879], [11.252, 3.532, 4.048], [3.346, 9.779, 8.261], [1.539, 0.677, 9.488], [8.346, 0.256, 7.045], [4.334, 2.922, 3.967], [9.984, 0.185, 10.001], [7.535, 11.062, 1.777], [11.092, 3.817, 9.292], [6.408, 6.622, 9.672], [1.684, 5.677, 11.067], [8.844, 8.754, 11.278], [5.43, 2.298, 7.533], [2.244, 9.028, 4.174], [9.856, 5.524, 0.367], [5.631, 7.658, 4.043], [10.865, 9.613, 2.8], [4.753, 0.572, 10.904], [7.934, 3.26, 2.766], [8.747, 7.68, 7.736]]}}, "structure_relaxed_by_dft": {"cubic_cell_side_angstrom": 11.223, "positions_angstrom": {"Bi": [[4.873, 10.874, 4.959], [3.64, 5.807, 6.859], [4.964, 4.485, 0.691]], "Hf": [[0.652, 8.131, 9.296], [8.397, 9.087, 4.845], [2.816, 5.634, 3.307]], "La": [[3.689, 8.485, 0.777], [0.426, 0.337, 5.843], [8.402, 4.091, 6.442], [1.763, 1.294, 1.636], [7.56, 2.631, 10.356]], "O": [[8.201, 4.121, 1.101], [0.124, 0.065, 2.816], [0.258, 4.297, 0.058], [7.377, 7.42, 3.492], [10.306, 8.713, 1.161], [9.349, 10.784, 5.497], [8.013, 1.604, 1.706], [3.807, 10.878, 1.036], [3.29, 1.39, 3.466], [2.825, 1.34, 10.553], [3.463, 3.856, 2.381], [10.453, 7.398, 7.978], [9.852, 7.974, 3.709], [9.206, 1.839, 6.703], [8.187, 9.372, 7.053], [7.289, 9.113, 0.988], [11.036, 0.048, 8.257], [4.18, 9.04, 3.67], [1.674, 9.871, 9.666], [9.984, 5.481, 2.357], [2.546, 10.529, 5.18], [5.214, 2.386, 0.214], [6.532, 0.74, 6.5], [4.618, 2.122, 5.69], [8.226, 0.294, 8.903], [1.136, 5.178, 9.046], [2.581, 7.159, 4.756], [2.101, 8.202, 7.77], [9.213, 2.814, 3.941], [11.032, 6.741, 10.789], [2.283, 7.383, 10.339], [6.988, 2.963, 7.978], [4.525, 9.565, 6.832], [4.357, 9.924, 9.849], [0.313, 2.879, 2.331], [10.314, 4.199, 7.549], [8.843, 10.171, 3.017], [2.598, 0.081, 7.766], [8.597, 7.18, 5.772], [4.965, 1.22, 8.94], [3.264, 4.57, 10.701], [0.361, 0.508, 10.882], [1.028, 2.384, 8.689], [6.489, 0.186, 0.056], [5.367, 7.109, 11.081], [2.202, 6.238, 1.463], [7.727, 8.048, 9.482], [5.306, 6.581, 5.59], [7.606, 4.883, 3.845], [6.148, 11.097, 2.951], [1.075, 5.046, 3.888], [0.365, 9.335, 4.676], [10.113, 9.296, 9.767], [4.617, 6.668, 2.735], [1.597, 8.991, 2.444], [9.001, 10.768, 0.216], [7.637, 6.027, 7.975], [6.022, 2.858, 3.238], [3.68, 4.496, 4.848], [4.888, 6.862, 8.373], [6.433, 9.247, 4.91], [9.843, 2.122, 9.87], [0.701, 2.462, 5.134], [6.308, 4.749, 10.087], [9.271, 4.576, 9.977], [8.491, 6.797, 0.377], [4.436, 3.946, 7.667], [10.003, 5.097, 4.975]], "Ta": [[9.028, 6.223, 3.828], [11.117, 3.605, 3.955], [3.356, 9.576, 8.224], [1.57, 0.669, 9.328], [8.267, 0.301, 6.986], [4.246, 2.885, 3.935], [9.933, 0.159, 9.88], [7.48, 10.95, 1.755], [11.015, 3.785, 9.154], [6.271, 6.552, 9.545], [1.733, 5.612, 10.919], [8.793, 8.661, 11.182], [5.31, 2.323, 7.499], [2.218, 8.929, 4.259], [9.789, 5.417, 0.371], [5.575, 7.597, 4.095], [10.815, 9.527, 2.792], [4.7, 0.539, 10.854], [7.847, 3.225, 2.737], [8.659, 7.619, 7.682]]}}, "run_times": ["melt and quench on the learned potential PET-MAD-S 1.6 (with VASP's single points, to correct its pressure), 6 runs (99 to 100 atoms): 9,564 to 16,061 s each on 4 vCPUs (AMD EPYC).", "r²SCAN+rVV10 relaxation in VASP, 6 runs (99 to 100 atoms): 1,614 to 3,533 s each on 16 vCPUs (AMD EPYC, Intel Xeon).", "r²SCAN response to a field in VASP, 4 runs (99 to 100 atoms): 1,504 to 2,769 s each on 16 vCPUs (AMD EPYC, Intel Xeon).", "r²SCAN+rVV10 force constants in VASP, 4 runs (99 to 100 atoms): 811 to 1,257 s each on 16 vCPUs (AMD EPYC, Intel Xeon).", "r²SCAN+rVV10 elastic constants in VASP, 6 runs (99 to 100 atoms): 1,318 to 2,167 s each on 16 vCPUs (AMD EPYC, Intel Xeon).", "HSE06 levels in VASP, 4 runs (99 to 100 atoms): 358 to 602 s each on 16 vCPUs (AMD EPYC, Intel Xeon).", "r²SCAN optical spectrum in VASP, 4 runs (99 to 100 atoms): 906 to 1,251 s each on 16 vCPUs (AMD EPYC)."]}